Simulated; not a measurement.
{"formula": "Ba6La2Al4O15", "space_group": "P2/c", "property": "electric field gradients and quadrupole couplings", "method": {"name": "r²SCAN", "program": "dft", "known_error": "In our tests on 74 crystals, 83 quadrupole couplings of various elements lay typically 10% from the measured ones, and within 25% four times in five, though small ones can be far off."}, "notes": ["The gradients are for atoms at rest. Vzz is the tensor's principal value of largest size. A coupling is the size of eQVzz/h, for the isotope's tabulated quadrupole moment Q (Stone, IAEA, INDC(NDS)-0833, 2021). A site's number counts its element's sites in the structure's order.", "The remaining notes are on the crystal's structure and ground state.", "The gap in r²SCAN is typically 20 to 30% too narrow, by our tests."], "caution": "Some of these results are doubtful; see the notes after them.", "structure": {"cell": {"a": 8.005, "b": 5.995, "c": 18.671, "beta": 91.23}, "sites": [["Ba", "2e", 0, 0.2168, 0.25], ["Ba", "2f", 0.5, 0.1665, 0.25], ["Ba", "4g", 0.0338, 0.2536, 0.5929], ["Ba", "4g", 0.494, 0.2596, 0.5847], ["La", "4g", 0.246, 0.2472, 0.4104], ["Al", "4g", 0.2192, 0.2806, 0.765], ["Al", "4g", 0.2478, 0.2454, 0.0598], ["O", "2e", 0, 0.7071, 0.25], ["O", "4g", 0.0635, 0.266, 0.1109], ["O", "4g", 0.2354, 0.4717, 0.9976], ["O", "4g", 0.2379, 0.0071, 0.5102], ["O", "4g", 0.2481, 0.0773, 0.834], ["O", "4g", 0.2702, 0.4561, 0.3005], ["O", "4g", 0.303, 0.1833, 0.6859], ["O", "4g", 0.4536, 0.2599, 0.0968]], "relaxed_in": "r²SCAN", "starting_structure": "a guess, made by putting other elements into another crystal's structure, and relaxing or resizing it with learned potentials"}, "values": {"sites": {"Ba1": {"Vzz_1e21_V_per_m2": -10.7, "asymmetry": 0.47, "isotope": "137Ba", "quadrupole_coupling_size_MHz": 61.1, "highest_NQR_line_MHz": 31.6}, "Ba2": {"Vzz_1e21_V_per_m2": 6.7, "asymmetry": 0.16, "isotope": "137Ba", "quadrupole_coupling_size_MHz": 38.3, "highest_NQR_line_MHz": 19.2}, "Ba3": {"Vzz_1e21_V_per_m2": 3.82, "asymmetry": 0.31, "isotope": "137Ba", "quadrupole_coupling_size_MHz": 21.8, "highest_NQR_line_MHz": 11.1}, "Ba4": {"Vzz_1e21_V_per_m2": -9.14, "asymmetry": 0.6, "isotope": "137Ba", "quadrupole_coupling_size_MHz": 52.1, "highest_NQR_line_MHz": 27.6}, "La": {"Vzz_1e21_V_per_m2": -11.7, "asymmetry": 0.16, "isotope": "139La", "quadrupole_coupling_size_MHz": 58.1, "highest_NQR_line_MHz": 12.4}, "Al1": {"Vzz_1e21_V_per_m2": -2.2, "asymmetry": 0.52, "Vzz_axis": "at 20° to its shortest bond (to O)", "isotope": "27Al", "quadrupole_coupling_size_MHz": 7.78, "highest_NQR_line_MHz": 2.23}, "Al2": {"Vzz_1e21_V_per_m2": -1.49, "asymmetry": 0.66, "Vzz_axis": "at 28° to its shortest bond (to O)", "isotope": "27Al", "quadrupole_coupling_size_MHz": 5.27, "highest_NQR_line_MHz": 1.47}, "O1": {"Vzz_1e21_V_per_m2": 2.22, "asymmetry": 0.1, "isotope": "17O", "quadrupole_coupling_size_MHz": 1.37, "highest_NQR_line_MHz": 0.41}, "O2": {"Vzz_1e21_V_per_m2": -1.89, "asymmetry": 0.49, "isotope": "17O", "quadrupole_coupling_size_MHz": 1.17, "highest_NQR_line_MHz": 0.336}, "O3": {"Vzz_1e21_V_per_m2": 1.04, "asymmetry": 0.17, "isotope": "17O", "quadrupole_coupling_size_MHz": 0.645, "highest_NQR_line_MHz": 0.192}, "O4": {"Vzz_1e21_V_per_m2": 0.56, "asymmetry": 0.74, "isotope": "17O", "quadrupole_coupling_size_MHz": 0.346, "highest_NQR_line_MHz": 0.096}, "O5": {"Vzz_1e21_V_per_m2": 0.58, "asymmetry": 0.7, "isotope": "17O", "quadrupole_coupling_size_MHz": 0.358, "highest_NQR_line_MHz": 0.099}, "O6": {"Vzz_1e21_V_per_m2": 1.26, "asymmetry": 0.67, "isotope": "17O", "quadrupole_coupling_size_MHz": 0.779, "highest_NQR_line_MHz": 0.218}, "O7": {"Vzz_1e21_V_per_m2": -1.26, "asymmetry": 0.89, "isotope": "17O", "quadrupole_coupling_size_MHz": 0.782, "highest_NQR_line_MHz": 0.211}, "O8": {"Vzz_1e21_V_per_m2": 0.91, "asymmetry": 0.25, "isotope": "17O", "quadrupole_coupling_size_MHz": 0.561, "highest_NQR_line_MHz": 0.166}}}, "ground_state": {"method": "r²SCAN", "program": "dft", "energy_above_hull_meV_per_atom": 0, "magnetic_order": "none"}, "notes_on_the_results": {"notes": ["By Löwdin's projections, Al1's p orbital along the axis of Vzz holds 0.46 electrons, and the two across it 0.43 each on average; Al2's p orbital along the axis of Vzz holds 0.46 electrons, and the two across it 0.44 each on average. These counts move charge from anions to cations, so they compare only between sites with like neighbours, and to about 0.03 electron. In our tests an imbalance of under 0.2 electron followed the gradient poorly.", "Where the asymmetry is near 1, Vzz's sign and axis say little."]}, "run_times": {"this_property": ["r²SCAN single point with electric field gradients (54 atoms, 50 k-points): 36 s on 16 vCPUs (AMD EPYC).", "r²SCAN single point (54 atoms, 50 k-points): 51 s on 16 vCPUs (AMD EPYC).", "Together these used 23 vCPU-minutes."]}}